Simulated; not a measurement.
{"formula": "Rb2CoPdCl6", "space_group": "R-3m", "property": "effective masses", "method": {"name": "r²SCAN+U without spin–orbit coupling or phonons, as the bare bands' conductivity masses, averaged over each edge's carriers at 300 K", "program": "The DFT code and BoltzTraP2 26.3.1", "known_error": "We have no test on magnets, whose masses depend strongly on the functional and the U."}, "notes": ["A carrier's mass is the harmonic mean over directions.", "The distance to the next band is the least at one k-point, among the states within 0.1 eV of the edge.", "A density-of-states mass is that of one band with both spins which would hold as many carriers.", "The moments are held in their order, which a real crystal may have lost at 300 K. Another order, even of nearly the same energy, can halve or double a heavy mass.", "These masses can depend strongly on the U, and with the same U two codes differed by a quarter in one of our tests. Real carriers in such a crystal may hop as small polarons, which are left out.", "Coordinates of k are in the reciprocal axes of the conventional cell.", "The remaining notes are on the crystal's structure and ground state.", "r²SCAN+U can choose the wrong magnetic order, or give one to a crystal that really has none.", "With a U, an order of the d orbitals can distort a crystal far more than it really does."], "caution": "Some of these results are doubtful; see the notes after them.", "values": {"electron_mass_mₑ": 0.56, "electron_density_of_states_mass_mₑ": 0.73, "effective_density_of_conduction_states_at_300_K_per_cm3": 1.6e+19, "conduction_bottom_at": "zone-boundary point k = (0, 0.5, 1)", "distance_to_the_next_conduction_band_of_its_spin_eV": 1.33, "distance_to_the_conduction_bottom_of_the_other_spin_eV": 2.0, "hole_mass_mₑ": 2.2, "hole_masses_by_direction_mₑ": {"in the ab plane": 2.5, "along c": 1.8}, "hole_density_of_states_mass_mₑ": 4.7, "effective_density_of_valence_states_at_300_K_per_cm3": 2.5e+20, "valence_top_at": "zone-boundary point k = (0.5, 0, 0.5)", "distance_to_the_next_valence_band_of_its_spin_eV": 0.0, "distance_to_the_valence_top_of_the_other_spin_eV": 0.43}, "structure": {"cell": {"a": 7.03, "c": 17.151}, "sites": [["Rb", "6c", 0, 0, 0.2498], ["Co", "3a", 0, 0, 0], ["Pd", "3b", 0, 0, 0.5], ["Cl", "18h", 0.1644, 0.8356, 0.0815]], "relaxed_in": "r²SCAN+U (U = 2.3 eV on Co)", "starting_structure": "a calculated one from the Open Quantum Materials Database"}, "ground_state": {"method": "r²SCAN+U", "program": "dft", "energy_above_hull_meV_per_atom": 46, "magnetic_order": "ferrimagnetic"}, "notes_on_the_results": {"notes": ["The gap of these bands, 0.64 eV, is well under HSE06's, 1.67, but HSE06 can overstate the gaps of such compounds, so either may be the nearer.", "The remaining notes are on the crystal's structure and ground state.", "The crystal's structure is within 0.1 Å of space group Fm-3m.", "The crystal's relaxation began in space group Fm-3m with 10 atoms in the primitive cell, and didn't keep that symmetry.", "The crystal has moments on Pd, which has no U, and in our tests on such compounds the gap in r²SCAN+U was typically a third of HSE06's."]}, "run_times": {"this_property": ["r²SCAN+U single point with band energies, 6 runs (10 atoms, 196 k-points, spin-polarised): from 11 s (bands at 32 k-points) to 40 s (bands at 320 k-points) on 16 vCPUs, summing to 3.0 min.", "BoltzTraP2, band interpolation and Boltzmann transport (10 atoms, 5 bands, 641 irreducible k-points): 12 s on 4 vCPUs (AMD EPYC).", "Together these used 49 vCPU-minutes."]}}